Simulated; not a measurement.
{"formula": "BaGe2P2", "space_group": "P4_2mc", "property": "point defect", "of": {"defect": "O on P's site"}, "method": {"name": "HSE06 supercell at one k-point, with the atoms held where r²SCAN left them after a search in PBEsol, and corrected for its size", "program": "VASP 6.6.1, with our DFT code for the band gap and the permittivities, and pydefect 0.10.1 for the correction", "known_error": "Twenty donors' levels were 0.13 eV from measured ones on average, but the eight deeper than 0.1 eV were 0.3 off and the worst 1.2."}, "notes": ["Charges from +3 to −1 were calculated, in a supercell of 60 atoms whose images lie 10.8 Å apart. There, at one mean-value k-point, away from Γ, VASP relaxed 15 defect structures with PBEsol, and then, with r²SCAN, the best at each charge that the defect held. A relaxation stops, often at its first step in the second functional, once it is predicted to gain under 4 meV more in the first or 8 meV in the second, and that gain is counted. One that runs out of steps may have up to 50 meV left. The size correction (after Kumagai and Oba) uses a static permittivity of 16.9 to 19.1 by axis.", "Only the nearest neighbours are listed, so longer bonds may be left out."], "structure": {"cell": {"a": 7.66, "c": 8.54}, "sites": [["Ba", "2a", 0, 0, 0], ["Ba", "2c", 0, 0.5, 0.0287], ["Ge", "4e", 0.1666, 0.5, 0.6174], ["Ge", "4e", 0.3321, 0.5, 0.369], ["P", "8f", 0.2349, 0.2503, 0.7588]], "relaxed_in": "r²SCAN", "starting_structure": "a measured one from the Crystallography Open Database"}, "values": {"host_band_gap_eV": 1.25, "stable_charges": [1, -1], "transition_levels": [{"charges": "+1/-1", "above_valence_band_eV": 0.98, "below_conduction_band_eV": 0.27}]}, "ground_state": {"method": "r²SCAN", "program": "our DFT code", "energy_above_hull_meV_per_atom": 0, "magnetic_order": "none"}, "notes_on_the_results": {"notes": ["VASP then ran HSE06 on three of the defect's structures and on the perfect cell, with the atoms held. Those are the states that were stable in r²SCAN or might become so, and the hybrid hasn't tested any other charge. The valence-band top is the perfect cell's highest level, moved by r²SCAN's step from its k-point to the true top, and the gap of 1.3 eV is HSE06's by our DFT code.", "As the Fermi level rises through the gap, the defect's charge goes from +1 to −1. (+1/−1) lies 0.98 eV above the valence-band top and 0.27 eV below the conduction-band bottom. It takes more than one electron at once (negative U), and there the charge 0 lies 0.26 eV higher by a hydrogen-like estimate.", "Counting from the valence-band top, the study from r²SCAN's energies, in the same gap, has (+1/−1) at 0.90 eV.", "At a charge of +1, it has 2 Ge at 1.90 Å, where P had 2 Ge at 2.32 Å, and lies 0.6 Å off the site. At a charge of −1, it has 1 Ge at 1.83 Å, where P had 2 Ge at 2.32 Å (of which 1 Ge is now 3.09 Å away), and lies 0.9 Å off the site.", "The remaining notes are on the crystal's structure and ground state.", "At its size, the gap in r²SCAN is typically 20 to 40% too narrow, by our tests, and can be under half the real one."]}, "run_times": {"this_property": ["Our DFT code, r²SCAN single point (20 atoms, 3×3×3 k-mesh): 14 s on 4 vCPUs (AMD EPYC).", "Our DFT code, HSE06 single point with band energies (20 atoms, 32 k-points, bands at 2 k-points): 2.1 min on 32 vCPUs (AMD EPYC).", "Our DFT code, r²SCAN single point with band energies (20 atoms, 54 k-points, bands at 4 k-points): 35 s on 4 vCPUs (AMD EPYC).", "Our DFT code, r²SCAN DFPT Γ-point phonons, permittivity and Born charges with their ground state (20 atoms, 48 k-points, 192-point k-mesh for the density and further k-points of its own for the field's response): 12 min on 4 vCPUs (Intel Xeon 6975P-C).", "pydefect, finite-size charge corrections, 17 runs: 2 to 5 s each on 4 vCPUs (Intel Xeon), summing to 43 s.", "Its runs, timed or not, include those on the perfect crystal, and the semilocal search for the defect's structures."]}}